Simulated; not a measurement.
{"formula": "TbMn2", "space_group": "Fd-3m", "property": "electric field gradients and quadrupole couplings", "method": {"name": "r²SCAN", "program": "our DFT code", "known_error": "In our tests on 74 crystals, none a known magnet or with a U, 83 quadrupole couplings lay typically 10% from the measured ones, but small ones can be far off, and in four salts with nearly degenerate d orbitals Fe's Mössbauer splittings were mostly 1.6 to 3 times too large."}, "notes": ["The gradients are for atoms at rest. Vzz is the tensor's principal value of largest size. A coupling is the size of eQVzz/h, for the isotope's tabulated quadrupole moment Q (Stone, IAEA, INDC(NDS)-0833, 2021).", "The gradients are those of the magnetic state, whose order, uneven filling of the orbitals or slight distortion can give a site a gradient or an asymmetry that the structure's symmetry forbids. Where it makes a site's atoms differ, the largest is given. An NQR line leaves out the hyperfine field of that order, which would split it.", "In our tests on five metals of lanthanides with 4f in the core, each relaxed in both codes, our DFT code's and VASP's gradients at atoms other than the lanthanide and Pt differed by up to a quarter, and small ones and their asymmetries by more.", "Any hyperfine field from the 4f moments of Tb is left out.", "The remaining notes are on the crystal's structure and ground state.", "Tb is calculated as trivalent, with its 4f electrons held in the core, so their moment and levels are left out. Its PAW file is pslibrary's, regenerated with an added f projector that was set by agreement with VASP.", "r²SCAN can give a metal moments that are too large, or that the real one lacks, and can choose the wrong order.", "r²SCAN's large moments on Mn made several metals' volumes over 5% too large in our tests."], "caution": "Some of these results are doubtful; see the notes after them.", "structure": {"origin_choice": 2, "cell": {"a": 7.846}, "sites": [["Tb", "8a", 0.125, 0.125, 0.125], ["Mn", "16d", 0.5, 0.5, 0.5]], "relaxed_in": "r²SCAN", "starting_structure": "a measured one from the Crystallography Open Database"}, "values": {"sites": {"Tb": {"Vzz_1e21_V_per_m2": null}, "Mn": {"Vzz_1e21_V_per_m2": -2.05, "asymmetry": 0.92, "Vzz_axis": "at 42° to its shortest bond (to Mn)", "isotope": "55Mn", "quadrupole_coupling_size_MHz": 16.4, "highest_NQR_line_MHz": 4.39}}}, "ground_state": {"method": "r²SCAN", "program": "our DFT code", "energy_above_hull_meV_per_atom": 0, "magnetic_order_without_4f_moments": "antiferromagnetic"}, "notes_on_the_results": {"notes": ["In 10²¹ V/m², Vzz comes out as −5.39 (asymmetry 0.48) at Tb. That isn't given as a value, since the 4f electrons are frozen as a round shell, which leaves out their own gradient.", "By Löwdin's projections, Mn's d orbitals hold 5.49 electrons, and dxy + dx²−y² − (dxz + dyz)/2 − dz² is −0.07, with z along the axis of Vzz. These counts move charge from anions to cations, so they compare only between sites with like neighbours, and to about 0.03 electron. A positive imbalance makes Vzz more positive, but uneven p orbitals, which aren't counted, often outweigh it.", "Where the asymmetry is near 1, Vzz's sign and axis say little.", "The remaining notes are on the crystal's structure and ground state.", "Its volume ends 9% larger than in the measured structure from which it began, which is beyond the usual error.", "In its magnetic order, a distortion strains the crystal by up to 0.8% and shifts atoms by up to 0.07 Å, which is averaged out in the structure that is given."]}, "run_times": {"this_property": ["Our DFT code, r²SCAN single point with electric field gradients, 2 runs (12 atoms, spin-polarised): 37 s (392 k-points) and 55 s (768 k-points) on 16 vCPUs (AMD EPYC).", "Our DFT code, r²SCAN single point (12 atoms, 392 k-points, spin-polarised): 50 s on 16 vCPUs (AMD EPYC).", "Together these used 38 vCPU-minutes."]}}